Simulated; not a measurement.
{"formula": "Bi4Ge3O12", "space_group": "I-43d", "property": "point defect", "of": {"defect": "Ge on Bi's site"}, "method": {"name": "r²SCAN supercell at one k-point, searched from several starting structures in PBEsol, corrected for its size, and set against HSE06's band edges", "program": "VASP 6.6.1, with our DFT code for the band edges and the permittivity, and pydefect 0.10.1 for the correction", "known_error": "This sort of defect wasn't checked systematically, but donors' levels deeper than 0.1 eV were 0.4 eV from measured ones on average, and anion vacancies' 0.6 eV; formation energies were 0.5 eV off for Schottky and Frenkel pairs, nearly all in halides, and a like calculation of neutral oxygen vacancies was 0.8 eV off."}, "notes": ["The remaining notes are on the crystal's structure and ground state.", "With spin–orbit coupling a gap in r²SCAN is usually too narrow, so it needn't be nearer the real one than the gap without."], "caution": "Some of these results are doubtful; see the notes after them.", "values": {"host_band_gap_eV": 4.96, "stable_charges": [1, 0, -1], "transition_levels": [{"charges": "+1/0", "above_valence_band_eV": 2.07, "below_conduction_band_eV": 2.89}, {"charges": "0/-1", "above_valence_band_eV": 2.16, "below_conduction_band_eV": 2.79}], "formation_energy_with_fermi_level_at_valence_band_top_eV": {"+1": -0.04, "0": 2.03, "-1": 4.19}, "formation_energy_with_fermi_level_in_mid_gap_eV": 1.71, "growth_for_these_energies": {"favours_the_defect": "most", "chemical_potentials_from_elements_at_0_K_eV": {"Ge": -0.76, "Bi": 0.0}, "in_equilibrium_with": ["elemental Bi", "solid GeO₂ from the Materials Project"]}, "opposite_growth": {"chemical_potentials_from_elements_at_0_K_eV": {"Ge": -3.59, "Bi": -1.62}, "in_equilibrium_with": ["O₂ gas at 1000 K and 1 bar", "solid Bi₁₂GeO₂₀ from the Materials Project"], "adds_to_formation_energy_eV": 1.21}, "unpaired_electrons": {"+1": 0, "0": 1, "-1": 0}, "capture_of_a_carrier": {"charge_before": 0, "captures": "electron", "zero_phonon_line_eV": 2.79, "relaxation_energy_eV": 1.17, "mean_phonon_energy_meV": 62, "huang_rhys_factor": 19.1, "classical_barrier_to_nonradiative_capture_eV": 0.56, "emission_peak_if_radiative_eV": 1.62, "emission_width_at_300_K_eV": 0.69}}, "structure": {"cell": {"a": 10.543}, "sites": [["Bi", "16c", 0.0865, 0.0865, 0.0865], ["Ge", "12a", 0.375, 0, 0.25], ["O", "48e", 0.0383, 0.1238, 0.6804]], "relaxed_in": "r²SCAN", "starting_structure": "a measured one from the Crystallography Open Database"}, "ground_state": {"method": "r²SCAN", "program": "our DFT code", "energy_above_hull_meV_per_atom": 0, "magnetic_order": "none"}, "notes_on_the_results": {"notes": ["Charges from +1 to −1 were calculated, in a supercell of 76 atoms whose images lie 10.5 Å apart. There, at one k-point, VASP relaxed seven defect structures with PBEsol, and then, with r²SCAN, the best at each charge that the defect held. A relaxation stops, often at its first step in the second functional, once it is predicted to gain under 4 meV more in the first or 8 meV in the second, and that gain is counted. One that runs out of steps may have up to 50 meV left. The size correction (after Kumagai and Oba) uses a static permittivity of 15.5.", "Aligned by the mean electrostatic potential, HSE06's valence-band top lies 0.51 eV below r²SCAN's, and its conduction-band bottom 0.27 eV above r²SCAN's, whose gap is 4.17 eV with the supercell's settings. These values leave out spin–orbit coupling, which narrows the ground state's gap by 0.47 eV. Unless it is said below, a deep level stays put while those edges move, so its depth changes by that edge's shift.", "At a charge of −1, it has 3 O at 1.99 Å, where Bi had 6 O at 2.18 to 2.61 Å, and lies 0.3 Å off the site. At a charge of 0, with one unpaired electron and 48% of the atoms' spin on one Ge, it has 6 O at 1.85 to 2.71 Å, where Bi had 6 O at 2.18 to 2.61 Å, and lies 0.5 Å off the site. At a charge of +1, it has 4 O at 1.78 to 1.84 Å, where Bi had 6 O at 2.18 to 2.61 Å, and lies 0.7 Å off the site, and one O atom has moved 0.8 Å towards the defect's site.", "At a charge of 0 the defect can capture an electron from the conduction-band bottom, which frees 2.79 eV. The atoms then move, by 3.7 amu^½ Å in mass-weighted distance, and give 1.17 eV to phonons, so the emission peaks at 1.62 eV. Of that relaxation, 0.33 eV is the correction for the cell's size, mostly for the ions' polarisation beyond it. The motion and its forces are only those within the cell. By the forces that set off that motion, the phonons' mean energy is 62 meV, and so the Huang–Rhys factor is 19. That makes the band 0.63 eV wide at half its height in the cold, and 0.69 eV at 300 K. The two states' parabolas cross 0.56 eV up, which is the classical barrier to capture without light. Any error in HSE06's gap passes into these energies. Stiff modes rule the phonons' mean energy, so the Huang–Rhys factor is a lower bound. The electron is taken from its band's edge, though by this method it first traps itself in this crystal, by 0.43 eV, which would lower the zero-phonon line by as much. In our tests in GaN, this method's emission peaks were 0.15 to 0.9 eV too low.", "O₂ is taken as no richer than at 1000 K and 1 bar, and all else is at 0 K. With the Fermi level less than 0.04 eV above the valence-band top, or less than 0.76 eV below the conduction-band bottom, its energy is below zero, so it would form until it had pushed the Fermi level back.", "The charge 0 is stable by only 0.05 eV, which is within this method's error, so it may not be stable at all. Places off the site weren't searched at a charge of −1, and so small an ion may lie lower at one. Only the nearest neighbours are listed, so longer bonds may be left out. In such a compound of Bi, HSE06's gap may be too wide as well as too narrow, and the levels' depths err with it. The edges' error also passes into the formation energies of charged states, and of those with a shallow or localised carrier.", "The remaining notes are on the crystal's structure and ground state.", "The ground state's band edges weren't searched for again with spin–orbit coupling, so its gap with that may be too wide.", "Without spin–orbit coupling, a wide gap in r²SCAN of an oxide of Bi is typically within about 10% of the measured edge of absorption."]}, "run_times": {"this_property": ["Our DFT code, HSE06 single point with band energies (38 atoms, 2×2×2 k-mesh, bands at 2 k-points): 2.6 min on 16 vCPUs (Intel Xeon).", "Our DFT code, r²SCAN single point with band energies (38 atoms, 32 k-points, bands at 4 k-points): 48 s on 4 vCPUs (Intel Xeon).", "Our DFT code, r²SCAN DFPT Γ-point phonons, permittivity and Born charges with their ground state (38 atoms, 3×3×3 k-mesh): 12 min on 16 vCPUs (Intel Xeon).", "pydefect, finite-size charge corrections, 8 runs: 2 to 3 s each on 4 vCPUs (Intel Xeon), summing to 18 s.", "Its runs, timed or not, include those on the perfect crystal, and any on an element, but not those behind its hull of competing phases."]}}